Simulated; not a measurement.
{"material": "amorphous MgAl₂O₄", "nominal_atomic_percent": {"Al": 28.57, "Mg": 14.29, "O": 57.14}, "how_its_cells_were_made": "The learned potential PET-MAD-S 1.6 cooled 6 melts of about 98 atoms (starting temperature 3000 to 3400 K) at 66 to 74 K/ps, with its pressure corrected to DFT's, to 45% of their starting temperature, and then to 300 K in a few ps. VASP, in r²SCAN+rVV10 without spin, then relaxed each glass's atoms and volume at 0 K. Springs kept the hot anions from pairing. So fast a quench leaves more disorder than a real glass has, and the composition may really crystallise or unmix.", "cell": "Number 5 of 6. One cell's values scatter about the glass's.", "atoms_in_the_cell": {"Al": 28, "Mg": 14, "O": 56}, "structure": {"method": "A learned potential's quench, last relaxed in r²SCAN+rVV10 by our DFT code.", "cubic_cell_side_angstrom": 10.278, "positions_angstrom": {"Al": [[3.64, 3.24, 8.98], [7.83, 6.54, 3.13], [0.68, 9.71, 0.94], [2.89, 8.85, 4.38], [1.94, 6.11, 4.75], [6.08, 9.66, 4.63], [2.1, 5.35, 8.11], [5.07, 5.0, 4.05], [3.68, 3.83, 6.19], [7.27, 3.35, 0.89], [7.32, 6.59, 0.05], [1.85, 3.34, 3.46], [4.97, 5.36, 1.07], [0.08, 6.99, 9.91], [2.43, 7.36, 1.82], [8.03, 4.07, 6.65], [1.64, 2.62, 0.4], [4.38, 2.78, 1.53], [7.24, 7.52, 7.17], [8.36, 9.21, 2.31], [2.74, 8.48, 7.66], [6.24, 0.58, 1.56], [7.7, 1.65, 8.51], [4.63, 6.24, 8.46], [0.1, 0.1, 7.13], [9.59, 8.16, 5.27], [9.69, 6.15, 6.98], [8.95, 3.51, 3.54]], "Mg": [[2.42, 0.87, 8.23], [0.24, 5.21, 1.9], [4.93, 7.34, 5.46], [8.38, 9.48, 9.39], [5.42, 8.06, 2.24], [0.79, 3.19, 6.14], [5.56, 9.03, 9.27], [0.49, 0.6, 4.03], [6.5, 2.42, 5.4], [9.8, 4.14, 9.35], [3.83, 1.33, 4.23], [5.1, 0.79, 7.37], [3.56, 0.18, 1.0], [9.31, 1.66, 1.03]], "O": [[9.7, 4.2, 7.24], [2.99, 6.91, 8.5], [3.95, 9.67, 8.21], [2.02, 7.57, 3.55], [6.8, 5.03, 0.98], [9.03, 0.56, 8.15], [2.35, 0.16, 4.08], [5.26, 9.49, 0.87], [9.97, 10.07, 2.4], [7.84, 5.79, 6.86], [7.31, 7.91, 9.01], [5.47, 6.5, 9.95], [1.06, 1.54, 6.97], [8.93, 5.2, 3.03], [0.33, 6.65, 5.49], [0.77, 1.04, 0.26], [2.85, 2.91, 4.83], [4.87, 4.18, 2.55], [2.54, 2.74, 1.97], [0.24, 2.65, 3.97], [4.0, 4.7, 7.9], [5.51, 7.05, 7.28], [0.55, 6.22, 8.38], [5.97, 2.2, 0.76], [7.91, 0.08, 0.88], [1.48, 5.01, 3.42], [8.29, 2.79, 9.78], [2.0, 4.77, 6.4], [3.0, 8.14, 5.97], [7.08, 2.74, 7.29], [6.92, 10.0, 3.12], [5.43, 0.83, 5.38], [7.42, 7.58, 1.64], [8.13, 2.65, 2.28], [6.71, 8.59, 5.8], [1.31, 9.4, 7.98], [3.74, 5.82, 4.86], [5.28, 3.85, 5.37], [1.85, 3.82, 9.13], [9.02, 7.88, 6.95], [8.98, 5.91, 10.11], [0.19, 3.53, 0.91], [6.24, 6.32, 3.85], [10.05, 9.82, 5.46], [4.61, 1.2, 2.44], [3.19, 1.74, 9.98], [1.22, 6.52, 0.88], [3.82, 2.31, 7.43], [4.23, 4.04, 0.16], [6.49, 0.4, 8.67], [4.06, 6.71, 1.8], [9.93, 8.63, 0.01], [4.65, 8.77, 3.97], [2.27, 9.04, 1.22], [8.75, 7.97, 3.71], [8.1, 3.42, 5.03]]}}, "density": {"method": "The volume that VASP's r²SCAN+rVV10 gave after the learned potential's quench.", "known_error": "It was 4% from the measured density (root mean square) in 45 oxide glasses and dense films.", "g_per_cm3": 3.05}, "thermal_conductivity": {"method": "Calculated by the harmonic theory of Allen and Feldman, in r²SCAN+rVV10 without spin, by our plane-wave PAW DFT code. That relaxed the cell's atoms again at its volume, to 0.003 eV/Å, and found its force constants by perturbation theory, at 500 eV and Γ. They were interpolated to 4×4×4 wavevectors, with the long-ranged forces of the Born charges. A mode's diffusivity sums its couplings to the others by the heat flux, and we gave that sum's delta function a Gaussian's standard deviation of 1.5 meV, which is four spacings of the lower half of the modes. The modes have Bose–Einstein statistics, and the structure is frozen at every temperature. Anharmonicity, the long free paths of sound waves, any electrons' heat and a film's interfaces are left out.", "known_error": "It usually reads low, and it failed its check on films. For about 55 bulk oxide glasses at room temperature, it gave a median 0.8 of the measured value, and 0.65 to 1.1 for eight in ten. About a quarter of those were measured as diffusivities, which we multiplied by our own heat capacities. For 19 oxide and nitride films the median was 0.8 too, but that range was 0.5 to 1.6, and it predicted the changes between one laboratory's films no better than assuming none. In–Zn and In–Ga–Zn oxides read 0.45 to 0.75, and no oxide of Hf or Zr could be checked. Other temperatures are nearly unchecked, and the cold values can be much lower still, as Si₃N₄'s was at 100 K.", "at_300_k_w_per_m_k": 1.56, "along_x_y_and_z_at_300_k_w_per_m_k": [1.62, 1.64, 1.42], "by_temperature_w_per_m_k": {"100 K": 0.615, "150 K": 0.966, "200 K": 1.23, "250 K": 1.42, "300 K": 1.56, "400 K": 1.73, "500 K": 1.83, "600 K": 1.89}}, "dielectric_response": {"method": "Perturbation theory in r²SCAN+rVV10 by our DFT code, on a shifted 2×2×2 mesh, with the ions' part from the harmonic modes at Γ. One soft mode can dominate that part in a cell.", "known_error": "These weren't themselves checked against measurements. In 356 oxide cells both constants were a median 2% above those of a method in VASP, whose static constant erred by about 25% against measured oxides. That one was 1.6 to 1.8 times too high for five of nine films with much La or Zr, and only 0.4 to 0.6 of the four highest measured constants, those of Nb₂O₅, SrTa₂O₆, LaLuO₃ and a bismuth borate.", "electronic_dielectric_constant": 2.77, "static_dielectric_constant": 8.99, "mean_born_charges_e": {"Al": 2.67, "Mg": 1.98, "O": -1.83}}, "run_times": ["r²SCAN+rVV10 relaxation, perturbation theory with a field and Allen–Feldman sums in our DFT code (98 atoms): 403 s on 16 vCPUs (AMD EPYC)."]}